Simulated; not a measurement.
{"formula": "SnVF4", "space_group": "Cmmm", "property": "electric field gradients and quadrupole couplings", "method": {"name": "r²SCAN+U (U = 1 eV on V)", "program": "dft", "known_error": "In our tests on 74 crystals, none a known magnet or with a U, 83 quadrupole couplings lay typically 10% from the measured ones, but small ones can be far off, and in four salts with nearly degenerate d orbitals Fe's Mössbauer splittings were mostly 1.6 to 3 times too large."}, "notes": ["The gradients are for atoms at rest. Vzz is the tensor's principal value of largest size. A coupling is the size of eQVzz/h, for the isotope's tabulated quadrupole moment Q (Stone, IAEA, INDC(NDS)-0833, 2021). A site's number counts its element's sites in the structure's order.", "Spin–orbit coupling is left out, which can move the gradients at and beside Sn. In our tests it moved some heavy elements' by next to nothing, and Bi's in Bi₂Se₃ by over half.", "The gradients are those of the magnetic state, whose order, uneven filling of the orbitals or slight distortion can give a site a gradient or an asymmetry that the structure's symmetry forbids. Where it makes a site's atoms differ, the largest is given. An NQR line leaves out the hyperfine field of that order, which would split it.", "The remaining notes are on the crystal's structure and ground state.", "In our tests on five chlorides and bromides, the gap in r²SCAN with a U was up to 1.5 eV too narrow. We have tested no fluoride, whose gap may be several eV too narrow.", "r²SCAN+U can choose the wrong magnetic order, or give one to a crystal that really has none."], "caution": "Some of these results are doubtful; see the notes after them.", "values": {"sites": {"Sn": {"Vzz_1e21_V_per_m2": 1.06, "asymmetry": 0.67}, "V": {"Vzz_1e21_V_per_m2": -2.93, "asymmetry": 0.86, "Vzz_axis": "along b (towards a neighbouring F)", "isotope": "51V", "quadrupole_coupling_size_MHz": 3.69, "highest_NQR_line_MHz": 0.728}, "F1": {"Vzz_1e21_V_per_m2": -6.04, "asymmetry": 0.28}, "F2": {"Vzz_1e21_V_per_m2": 5.1, "asymmetry": 0.9}}}, "structure": {"cell": {"a": 7.308, "b": 7.466, "c": 3.43}, "sites": [["Sn", "2a", 0, 0, 0], ["V", "2c", 0.5, 0, 0.5], ["F", "4g", 0.326, 0, 0], ["F", "4j", 0, 0.2231, 0.5]], "relaxed_in": "r²SCAN+U (U = 1 eV on V)", "starting_structure": "a calculated one from the Alexandria database"}, "ground_state": {"method": "r²SCAN+U", "program": "dft", "energy_above_hull_meV_per_atom": 158, "magnetic_order": "ferromagnetic", "kind_of_order_is_decided_in_this_method": false}, "notes_on_the_results": {"notes": ["By Löwdin's projections, V's d orbitals hold 3.45 electrons, and dxy + dx²−y² − (dxz + dyz)/2 − dz² is −0.07, with z along the axis of Vzz. These counts move charge from anions to cations, so they compare only between sites with like neighbours, and to about 0.03 electron. A positive imbalance makes Vzz more positive, but uneven p orbitals, which aren't counted, often outweigh it.", "Where the asymmetry is near 1, Vzz's sign and axis say little.", "The remaining notes are on the crystal's structure and ground state.", "The magnetic order is undecided, since the lowest states are too close to rank with confidence.", "The gap depends on the order: in r²SCAN+U and on the same k-points, another state, with opposed spins and no net moment, has a gap that is 0.08 eV wider."]}, "run_times": {"this_property": ["r²SCAN+U single point with electric field gradients (6 atoms, 512 k-points, spin-polarised): 26 s on 4 vCPUs (AMD EPYC).", "r²SCAN+U single point (6 atoms, 512 k-points, spin-polarised): 31 s on 4 vCPUs (AMD EPYC).", "Together these used 3.8 vCPU-minutes."]}}